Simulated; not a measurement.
{"material": "amorphous Al₆₇Si₂₁Y₁₂ oxide", "family": "amorphous high-κ oxides", "design": {"base": "Al", "second": "Y", "second_percent": 12, "third": "Si", "third_percent": 21, "fourth": null, "fourth_percent": 0, "nitrogen": 0}, "nominal_atomic_percent": {"Al": 25.72, "O": 61.61, "Si": 8.06, "Y": 4.61}, "method": "One cell of this glass, which learned potentials quenched from the melt and DFT then relaxed. One cell's values scatter about the glass's. Springs kept the hot anions from pairing. So fast a quench leaves more disorder than a real glass has, and the composition may really crystallise or unmix. VASP then calculated the cells in r²SCAN+rVV10 at one k-point, without spin. A cell counts as relaxed if no force is over 0.15 eV/Å. A learned potential proposes how the ions follow a strain or a field, and directions in which it slides are pinned. That can leave one cell's modulus a fifth too high. The moduli are Voigt's averages, an upper bound. Neighbours are counted within 1.32 times the cation's usual distance to its three nearest anions, and their means are over the cations. The mean bond length averages each kind of bond's median. The formation energy is from the elements' crystals and molecules, whose runs had their own cutoff and k-meshes, with no correction. The electrons' responses are plain r²SCAN's. The spectrum is of independent electrons on a finer mesh, with the empty bands raised by HSE06's shift. Tauc's line is fitted where α is 30,000 to 200,000 per cm, and no gap is given where it ends well below the cells' lowest transitions. The index is at 633 nm, from ε∞ in a finite field, with that spectrum's dispersion.", "check_against_measurements": {"summary": "Against measurements on dense films and bulk glasses of oxides and oxynitrides, this method's mean error, and its root-mean-square error in a change, were: density 1% low and 5% (45 cases); Young's modulus 18% low and 21% (29 cases); index 1% high and 3% (34 cases); dielectric constant κ 3% low and 37% (76 cases); Tauc gap 13% low and 23% (31 cases, and 1 with no value). Over amorphous materials of all sorts, they were 1% high and 2% for 50 bond lengths, and 1% high and 13% for 53 coordination numbers. No formation energy or thermal conductivity was compared.", "properties": {"density": {"bar": "met", "least_change_taken_as_resolved": "12%"}, "Young's modulus": {"bar": "missed, with an error in a change of 21% (23% among films), against a bar of 11% and 64% for predicting no change", "least_change_taken_as_resolved": "26%"}, "refractive index": {"bar": "missed, with an error in a change of 4.1% among films, against a bar of 3.5% and 19% for predicting no change", "least_change_taken_as_resolved": "7%"}, "dielectric constant κ": {"bar": "missed, with an error in a change of 37% (45% among films), against a bar of 15% and 90% for predicting no change", "least_change_taken_as_resolved": "57%"}, "Tauc gap": {"bar": "missed, with an error in a change of 23%, against a bar of 9% and 39% for predicting no change", "least_change_taken_as_resolved": "26%"}, "mean bond length": {"bar": "missed, with an error in a change of 2.7% among films, against a bar of 2% and 22% for predicting no change", "least_change_taken_as_resolved": "4%"}, "mean coordination number": {"bar": "missed, with an error in a change of 13% (15% among films), against a bar of 10% and 69% for predicting no change", "least_change_taken_as_resolved": "17%"}}}, "atoms_in_the_cell": {"Al": 25, "O": 61, "Si": 8, "Y": 5}, "density_g_per_cm3": 3.295, "youngs_modulus_gpa": 111.954, "mean_coordination": 4.763, "mean_bond_length_angstrom": 1.869, "formation_energy_ev_per_atom": -3.23, "bulk_modulus_gpa": 95.693, "shear_modulus_gpa": 42.894, "failures": [], "structure_from_the_learned_potential": {"cubic_cell_side_angstrom": 10.545, "positions_angstrom": {"Al": [[4.241, 7.867, 8.326], [0.613, 6.045, 1.436], [9.485, 7.636, 2.724], [1.635, 8.785, 2.968], [10.447, 1.144, 9.345], [7.867, 8.196, 5.516], [5.965, 10.114, 3.656], [9.193, 4.213, 2.307], [8.62, 4.223, 7.806], [8.957, 9.124, 10.271], [8.034, 0.938, 8.124], [2.182, 0.565, 7.831], [4.325, 8.457, 4.934], [1.195, 2.837, 1.201], [9.42, 9.286, 7.56], [5.811, 4.522, 1.778], [7.071, 8.044, 8.544], [1.997, 8.404, 6.186], [2.623, 9.95, 10.503], [8.479, 0.722, 5.252], [8.625, 5.588, 4.933], [5.099, 0.139, 9.106], [4.157, 3.707, 10.389], [4.283, 1.551, 1.391], [8.529, 6.088, 0.132]], "O": [[1.456, 2.199, 7.604], [4.519, 10.393, 5.131], [2.925, 3.712, 9.226], [6.973, 4.235, 7.165], [0.687, 7.321, 2.687], [4.534, 4.584, 6.874], [2.892, 8.762, 9.24], [1.463, 9.861, 6.869], [4.556, 8.838, 3.134], [4.389, 5.168, 0.892], [0.866, 4.777, 8.098], [9.535, 5.129, 6.468], [5.521, 9.029, 8.701], [9.178, 8.894, 1.535], [6.424, 1.332, 8.984], [8.226, 7.734, 7.194], [2.972, 2.715, 1.113], [9.197, 6.049, 1.932], [8.77, 4.243, 3.944], [4.605, 1.021, 2.998], [8.779, 2.596, 8.525], [7.824, 7.634, 10.133], [0.342, 9.909, 3.494], [9.783, 0.496, 7.83], [5.452, 2.868, 0.979], [5.478, 4.623, 3.487], [6.501, 9.56, 1.909], [0.575, 2.8, 10.006], [6.969, 6.123, 5.17], [3.968, 0.85, 7.92], [2.462, 8.484, 4.508], [4.215, 0.346, 0.107], [2.234, 9.5, 1.534], [8.364, 4.976, 9.321], [4.445, 6.616, 4.592], [7.39, 1.344, 6.499], [0.511, 4.312, 1.887], [8.997, 7.299, 4.394], [3.693, 8.055, 6.661], [2.192, 1.171, 4.343], [8.715, 2.708, 1.506], [9.93, 1.462, 4.54], [10.237, 8.661, 9.055], [6.268, 6.91, 2.604], [0.974, 7.023, 6.823], [4.702, 7.749, 0.697], [4.218, 2.477, 5.178], [7.935, 9.705, 8.691], [7.293, 4.89, 1.023], [1.55, 0.439, 9.545], [5.873, 6.658, 8.106], [10.346, 6.289, 10.425], [3.61, 6.408, 9.207], [9.28, 0.436, 10.495], [1.495, 4.833, 5.411], [8.894, 9.648, 5.825], [2.203, 6.513, 0.744], [6.302, 8.718, 4.891], [7.45, 0.537, 3.823], [0.618, 1.569, 2.266], [5.51, 4.065, 9.198]], "Si": [[5.539, 8.272, 1.984], [5.726, 5.062, 7.882], [0.634, 5.426, 6.587], [0.7, 0.916, 3.783], [3.722, 6.534, 0.269], [3.803, 1.106, 4.438], [5.875, 6.156, 4.008], [1.493, 3.356, 8.699]], "Y": [[7.492, 3.071, 10.278], [3.561, 4.59, 5.006], [5.468, 2.334, 7.028], [8.969, 0.557, 2.142], [1.23, 7.161, 9.157]]}}, "structure_relaxed_by_dft": {"cubic_cell_side_angstrom": 10.534, "positions_angstrom": {"Al": [[4.238, 7.858, 8.323], [0.603, 6.028, 1.435], [9.493, 7.645, 2.725], [1.639, 8.77, 2.969], [10.423, 1.155, 9.327], [7.852, 8.167, 5.515], [5.951, 10.113, 3.661], [9.101, 4.223, 2.267], [8.613, 4.22, 7.797], [8.944, 9.12, 10.254], [8.029, 0.931, 8.122], [2.178, 0.575, 7.816], [4.327, 8.45, 4.933], [1.171, 2.829, 1.196], [9.408, 9.269, 7.543], [5.826, 4.494, 1.793], [7.061, 8.035, 8.536], [1.999, 8.397, 6.175], [2.612, 9.944, 10.487], [8.471, 0.718, 5.252], [8.618, 5.582, 4.925], [5.092, 0.142, 9.098], [4.155, 3.699, 10.388], [4.27, 1.545, 1.393], [8.532, 6.088, 0.127]], "O": [[1.465, 2.21, 7.586], [4.521, 10.384, 5.136], [2.915, 3.738, 9.236], [6.968, 4.225, 7.156], [0.7, 7.302, 2.687], [4.528, 4.574, 6.879], [2.894, 8.759, 9.231], [1.476, 9.859, 6.852], [4.568, 8.841, 3.129], [4.42, 5.159, 0.897], [0.861, 4.779, 8.085], [9.522, 5.123, 6.454], [5.516, 9.024, 8.69], [9.186, 8.892, 1.524], [6.42, 1.326, 8.979], [8.226, 7.714, 7.193], [2.957, 2.711, 1.119], [9.191, 6.075, 1.921], [8.715, 4.249, 3.918], [4.603, 1.024, 3.001], [8.787, 2.591, 8.511], [7.808, 7.628, 10.129], [0.333, 9.876, 3.5], [9.776, 0.492, 7.812], [5.446, 2.856, 0.986], [5.494, 4.624, 3.497], [6.509, 9.575, 1.892], [0.57, 2.798, 9.988], [6.973, 6.146, 5.18], [3.96, 0.856, 7.917], [2.471, 8.475, 4.502], [4.202, 0.346, 0.106], [2.223, 9.482, 1.526], [8.341, 4.969, 9.314], [4.446, 6.616, 4.584], [7.384, 1.338, 6.496], [0.457, 4.296, 1.858], [9.004, 7.29, 4.393], [3.693, 8.043, 6.655], [2.186, 1.147, 4.329], [8.687, 2.671, 1.506], [9.915, 1.456, 4.534], [10.228, 8.656, 9.046], [6.277, 6.914, 2.6], [0.967, 7.026, 6.811], [4.702, 7.745, 0.697], [4.208, 2.481, 5.176], [7.926, 9.689, 8.668], [7.343, 4.846, 1.075], [1.539, 0.447, 9.529], [5.874, 6.651, 8.102], [10.343, 6.272, 10.402], [3.616, 6.402, 9.202], [9.238, 0.445, 10.463], [1.492, 4.836, 5.399], [8.874, 9.628, 5.815], [2.21, 6.471, 0.761], [6.295, 8.707, 4.889], [7.434, 0.542, 3.83], [0.613, 1.549, 2.252], [5.512, 4.061, 9.205]], "Si": [[5.551, 8.278, 1.971], [5.723, 5.052, 7.884], [0.63, 5.429, 6.577], [0.688, 0.901, 3.77], [3.728, 6.518, 0.279], [3.793, 1.105, 4.439], [5.882, 6.163, 4.006], [1.492, 3.362, 8.691]], "Y": [[7.483, 3.047, 10.259], [3.561, 4.6, 5.013], [5.469, 2.323, 7.003], [8.935, 0.554, 2.139], [1.229, 7.157, 9.147]]}}, "run_times": ["melt and quench on the learned potential PET-MAD-S 1.6 (with VASP's single points, to correct its pressure), 6 runs (99 atoms): 5,146 to 5,903 s each on 4 vCPUs (AMD EPYC).", "r²SCAN+rVV10 relaxation in VASP, 6 runs (99 atoms): 184 to 387 s each on 16 vCPUs (AMD EPYC, Intel Xeon).", "r²SCAN response to a field in VASP, 4 runs (99 atoms): 647 to 1,257 s each on 16 vCPUs (AMD EPYC, Intel Xeon).", "r²SCAN+rVV10 force constants in VASP, 4 runs (99 atoms): 446 to 618 s each on 16 vCPUs (AMD EPYC, Intel Xeon).", "r²SCAN+rVV10 elastic constants in VASP, 6 runs (99 atoms): 542 to 1,363 s each on 16 vCPUs (AMD EPYC, Intel Xeon).", "HSE06 levels in VASP, 4 runs (99 atoms): 88 to 236 s each on 16 vCPUs (AMD EPYC, Intel Xeon).", "r²SCAN optical spectrum in VASP, 4 runs (99 atoms): 543 to 859 s each on 16 vCPUs (AMD EPYC)."]}